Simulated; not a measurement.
{"property": "adsorption energy", "adsorbate": "Hf(OEt)4", "adsorbate_name": "tetraethoxohafnium", "adsorbate_formula": "C8H20HfO4", "surface": "TiN(111), with a full layer of O in the places of the next N, and H on one O in three", "series": ["Adsorption of compounds of Hf on TiN(111), with a full layer of O in the places of the next N, and H on one O in three, changing the ligands", "Adsorption of Hf(OEt)4 on the metals, nitrides and oxides that meet in selective deposition, changing the surface", "Adsorption of Hf(OEt)4 on TiN(111), changing how the surface is ended"], "definition": "The energy of the slab with one adsorbate, less those of the relaxed clean slab and the free adsorbate, so that a negative one means binding. It has no zero-point, thermal or spin–orbit term.", "method": "Plane-wave PAW DFT, with a dipole correction and Gaussian smearing of 0.2 eV, extrapolated to none. r²SCAN+rVV10 relaxed the slabs at a cutoff of 570 eV with a shifted 2×2 mesh, and their energies are single points with a shifted 3×3 mesh. rev-vdW-DF2 and vdW-DF2 each relaxed the lowest structure and its references again, with no search of its own (so a looser form may be lower in it) and with the slab scaled to its own lattice, at 510 eV (570 for vdW-DF2). The free adsorbate is in a box, at Γ with 0.01 eV of smearing, relaxed from a conformer that the learned potential OrbMol chose. The DFT code's cutoffs are the middle of a smooth edge, and its single points have its search for lower electronic states. The slab's runs have no spin.", "slab": "The slab was cut from the bulk crystal, with 7 atomic layers, of which 4 are Ti. The lowest 3 are held at the bulk's places. A held layer of O covers its back. Its pattern was then repeated in a wider cell. Its cell has 84 Ti, 63 N, 42 O and 7 H, and one adsorbate on one side, which is 0.62 per nm².", "search": "The learned potential PET-MAD with D3 and another learned potential proposed poses from 240 starts and 48 further moves. DFT took a few steps in 13 trials, and went on to relax 5. The search was for the whole molecule, and didn't look for its reactions, whose products may lie much lower. Starts were put in contact, so a barrier may lie between the gas and a structure here.", "known_errors": "This sort of face wasn't checked against measurements. On others r²SCAN+rVV10 mostly bound small adsorbates too strongly, with mean errors of 23% for atoms, radicals and CO on bare metals, 31% for other molecules there and 41% on bare conducting compounds. Against the RPA on its own structures, on Cu, Ru, Mo and TiN, r²SCAN+rVV10 bound molecules more strongly by 0.42 eV on average (44%, in 38 cases), and atoms and radicals by 0.45 eV (12%, in 17). rev-vdW-DF2 did so by 21% and 13%. In 70 random cases, two searches that were at least as thorough as this one differed by over 0.05 eV in five (by up to 1.2 eV, or about 50%), and in a sixth only one of them found a minimum with the molecule whole. So a lower structure is missed in a few per cent or more. In 25 cases, 1.3 to 2 times the area moved the energy by 0.02 eV on average (1%), and 0.19 at most. On ten metallic faces two more held layers moved CO's and O's energies by 0.06 eV on average (2%), and by 0.13 at most.", "notes": ["The full, ordered layer is an idealised ending.", "The energies count from a single molecule, but its vapour can be largely dimers or larger clusters, from which it would bind less strongly."], "adsorption_energy_eV": {"r²SCAN+rVV10": -2.63, "rev-vdW-DF2": -2.34, "vdW-DF2": -2.0}, "agreement": "The 3 functionals agree on the sign. They span 0.63 eV, or 24% of r²SCAN+rVV10's value.", "lower_product_from_another_start": {"about": "So in r²SCAN+rVV10 the whole adsorbate is at best metastable. The barrier to this wasn't calculated and may be high, and other products may lie lower.", "binding": "It has become C8H22HfO4 (with H2 from the slab, bonded to the surface's O). Within the slab 2 O–H bonds opened.", "energy_from_the_same_zero_eV": {"r²SCAN+rVV10": -2.76, "rev-vdW-DF2": -2.33, "vdW-DF2": null}, "why_null": {"vdW-DF2": "It didn't keep this form in that functional. It is split into C6H16HfO3 (with H from the slab, bonded to the surface's O) and C2H6O (with H from the slab, with no bond to the surface). Within the adsorbate 1 Hf–O bond opened. Within the slab 2 O–H bonds opened."}}, "log10_of_the_desorption_rate_per_s": {"about": "Only an estimate, which takes the binding energy for the barrier. Its prefactor of 1e16 per second is assumed, and could be off by two or three powers of ten. Each 0.1 eV of error in the energy is about another, and r²SCAN+rVV10 mostly binds too strongly, so the true rate is probably higher, and may lie outside the range. A reaction may come first.", "150 °C": {"r²SCAN+rVV10": -15, "range_over_the_functionals": [-15, -8]}, "300 °C": {"r²SCAN+rVV10": -7, "range_over_the_functionals": [-7, -2]}}, "in_r²SCAN+rVV10": {"geometry": {"about": "A bond here is a distance within 0.4 Å of the sum of two covalent radii, or 0.3 Å with H.", "binding": "Its Hf is bonded to 1 O of the surface. It accepts 3 hydrogen bonds.", "bonds_to_the_surface": {"adsorbate Hf (which had bonds to 4 O) to surface O (which had bonds to 3 Ti)": {"ang": [2.17], "bond_index_ICOBI": [0.49]}}, "hydrogen_bonds_ang": [{"surface O–H···O": 1.42}, {"surface O–H···O": 1.43}, {"surface O–H···O": 1.43}], "height_of_its_lowest_O_over_the_outermost_O_ang": 2.26, "its_most_changed_bonds_free_and_adsorbed_ang": {"Hf–O": [[1.918, 2.014], [1.922, 2.009], [1.922, 2.007], [1.915, 1.93]], "C–O": [[1.397, 1.425], [1.397, 1.425], [1.398, 1.425], [1.398, 1.397]]}, "largest_move_in_the_slab_but_for_H_ang": {"O": 0.16}, "shortest_distance_to_its_periodic_images_ang": 6.01}, "parts_of_the_energy_eV": {"straining_the_slab": 0.9, "straining_the_adsorbate": 1.08, "between_its_periodic_images_without_the_slab": 0.0, "joining_the_two_in_those_shapes": -4.61}, "rVV10's_term_within_the_whole_eV": -0.87, "bader_charges_e": {"net_on_the_adsorbate's_atoms": 0.12, "at_its_closest_bonds_before_and_after": {"adsorbate Hf (which had bonds to 4 O)": [2.65, 2.69], "surface O (which had bonds to 3 Ti)": [-1.23, -1.37]}}, "dipole_of_the_free_adsorbate_debye": 0.96, "work_function_clean_and_covered_eV": [3.53, 3.14], "structure": {"about": "In Å, from the slab's nearest atom, with z along the outward normal.", "cell_ang": [[13.688, 0.0, 0.0], [-6.844, 11.855, 0.0], [0.0, 0.0, 34.0]], "adsorbate": ["Hf 2.62 -0.48 1.29", "C 5.54 -2.64 2.27", "C 4.09 -3.09 2.23", "O 3.35 -2.35 1.27", "H 6.10 -3.21 3.01", "H 6.00 -2.77 1.29", "H 5.59 -1.58 2.54", "H 4.03 -4.15 1.96", "H 3.61 -2.96 3.21", "C 2.05 0.71 5.24", "C 2.46 -0.61 4.61", "O 2.59 -0.50 3.22", "H 1.10 1.05 4.83", "H 2.80 1.47 5.04", "H 1.94 0.59 6.32", "H 1.70 -1.38 4.84", "H 3.41 -0.96 5.04", "C 3.15 3.14 2.28", "C 4.21 2.07 2.23", "O 3.88 1.07 1.27", "H 3.05 3.62 1.31", "H 2.18 2.71 2.56", "H 3.41 3.91 3.02", "H 4.33 1.58 3.21", "H 5.18 2.50 1.95", "C -0.62 -2.03 2.21", "C -0.38 -0.54 2.20", "O 0.63 -0.19 1.25", "H -0.94 -2.37 1.22", "H 0.30 -2.57 2.48", "H -1.40 -2.29 2.94", "H -1.30 -0.01 1.92", "H -0.07 -0.18 3.19"], "nearest_atoms_of_the_slab": ["H 0.00 0.00 0.00", "H 3.50 -3.00 0.00", "H 4.35 1.53 0.00", "O 2.61 -0.49 -0.88", "O -0.31 0.08 -0.99", "O 3.59 -3.31 -0.99", "O 4.57 1.76 -0.99", "O 3.59 4.58 -1.04", "O -2.26 -2.18 -1.04", "O 6.52 -3.87 -1.04", "O 0.67 -2.74 -1.04", "H -1.29 -5.01 0.03", "O 5.53 -1.05 -1.04", "H 8.48 -1.62 0.03", "O 1.64 2.32 -1.04", "H 0.66 5.14 0.03", "Ti -0.94 -3.23 -2.06", "O -1.30 -5.01 -0.93", "Ti 6.76 -2.20 -2.06", "Ti 1.01 -1.09 -2.10", "Ti 3.93 -1.57 -2.10", "Ti 2.89 1.20 -2.10", "O 8.48 -1.62 -0.93", "Ti 2.01 3.96 -2.06", "O -3.25 0.64 -1.04", "O 0.66 5.15 -0.93", "O 6.53 4.03 -1.04", "O 4.57 -6.14 -1.04"]}}, "as_the_other_functionals_relaxed_it": {"rev-vdW-DF2": {"lattice_longer_by_percent": 0.1, "bond_from_its_Hf_to_O_ang": 2.19}, "vdW-DF2": {"lattice_longer_by_percent": 2.5, "bond_from_its_Hf_to_O_ang": 2.29}}, "orbital_levels_from_the_vacuum_eV": {"about": "An empty level within 1.2 eV of the vacuum is left out.", "r²SCAN+rVV10": {"free_adsorbate": {"highest_filled": -6.16}}}, "runs_below": "They are those on the slab with its adsorbate, and any that ran out of memory. The references' had like inputs, and are left out with their warnings. The first steps were stopped after six on purpose, which the DFT code can call a failure.", "run_times": ["run in the DFT code that needed more memory, 2 runs: 260 to 479 s each on 8 vCPUs (AMD EPYC).", "relaxations with a learned potential, and not DFT (229 atoms): 95 s on one shared H100.", "search for poses with the learned potential PET-MAD-S 1.6.0 and D3 (229 atoms): 5,394 s on 16 vCPUs (AMD EPYC).", "r²SCAN+rVV10 first steps from several poses in the DFT code, 4 runs (229 atoms): 1,541 to 2,264 s each on 16 vCPUs (AMD EPYC).", "r²SCAN+rVV10 relaxation, 5 runs (229 atoms): 473 to 5,150 s each on 16 vCPUs (AMD EPYC, Intel Xeon).", "r²SCAN+rVV10 single point, 5 runs (229 atoms): 646 to 1,124 s each on 32 vCPUs (AMD EPYC, Intel Xeon).", "rev-vdW-DF2 relaxation, 2 runs (229 atoms): 980 to 1,369 s each on 16 vCPUs (AMD EPYC).", "rev-vdW-DF2 single point, 2 runs (229 atoms): 186 to 198 s each on 32 vCPUs (AMD EPYC, Intel Xeon).", "vdW-DF2 relaxation, 2 runs (229 atoms): 1,198 to 1,857 s each on 16 vCPUs (AMD EPYC).", "vdW-DF2 single point, 2 runs (229 atoms): 220 to 249 s each on 32 vCPUs (AMD EPYC, Intel Xeon)."]}